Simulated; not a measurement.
{"formula": "CaMgF4", "space_group": "C2/c", "property": "band gap", "method": {"name": "HSE06, without phonons or spin–orbit coupling, but for the values that name the coupling", "program": "dft"}, "notes": ["Coordinates of k are in the reciprocal axes of the conventional cell."], "caution": "The crystal's structure or ground state is in some doubt; see the notes after the results.", "values": {"band_gap_eV": 9.29, "gap_type": "indirect", "valence_top_at": "zone-boundary point k = (0, 1, 0)", "conduction_bottom_at": "Γ", "least_direct_gap_eV": 9.33, "least_direct_gap_at": "Γ", "band_gap_with_spin_orbit_eV": 9.29}, "structure": {"cell": {"a": 6.907, "b": 10.84, "c": 5.081, "beta": 129.5}, "sites": [["Ca", "4e", 0, 0.1375, 0.25], ["Mg", "4e", 0, 0.5882, 0.25], ["F", "8f", 0.1494, 0.2907, 0.6493], ["F", "8f", 0.238, 0.4711, 0.2339]], "relaxed_in": "r²SCAN", "starting_structure": "a calculated one from the Alexandria database"}, "ground_state": {"method": "r²SCAN", "program": "dft", "energy_above_hull_meV_per_atom": 36, "band_gap_eV": 7.9, "magnetic_order": "none"}, "notes_on_the_results": {"notes": ["Spin–orbit coupling doesn't change the gap in r²SCAN on this structure, and so is taken not to change HSE06's.", "The remaining notes are on the crystal's structure and ground state.", "Learned potentials relaxed some other structures of this formula and put them higher, and DFT didn't calculate them, so one may still be lower."], "on_the_method": {"known_error": "In our tests on 19 halides to which it gave over 6 eV, HSE06 was 2 eV narrower than the measured gap on average."}}, "run_times": {"this_property": ["HSE06 single point with band energies (12 atoms, 45 k-points, bands at 5 k-points): 16 s on 16 vCPUs (Intel Xeon).", "r²SCAN+SOC single point with band energies (12 atoms, 75 k-points, with a search for the band edges over many further k-points): 13 s on 16 vCPUs (AMD EPYC).", "Together these used 7.7 vCPU-minutes.", "Of these, the runs added for a study of the band edges with spin–orbit coupling (methods run: r²SCAN+SOC) used 3.5 vCPU-minutes.", "A calculation may also rest on runs that weren't added for it."]}}